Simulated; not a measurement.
{"formula": "PdAg3", "space_group": "Pmmn", "property": "orbital make-up of the electronic states", "method": {"name": "r²SCAN, with Löwdin's projections of the states", "program": "our DFT code", "known_error": "In our tests on 61 crystals, our DFT code and VASP agreed within 0.05 eV on a centre and 1 point on a share nine times in ten, but another choice of orbitals often changes a share by 10 to 60% of itself, and typically moves a centre by 0.1 eV, or by 0.3 for an early metal's d and 0.7 for a metal's p."}, "notes": ["Our DFT code projects the states on free atoms' orbitals, made orthogonal by Löwdin's method, and our own script averages over energy, so counts and shares are approximate.", "A shell's centre is the mean energy of the middle 80% of its filled states, over all its element's atoms, and its marks are the means around their 10% and 90% points. Its count includes its share of the bonds, so a formally empty shell has one too.", "Energies are from the Fermi level, and states are counted down to −12 eV. A shell may have gaps between its marks, so its centre is a mean and needn't be a level. Weight in a distant band can pull a mark far out, and the centre too.", "Densities of states are of both spins, and are converged to about 5%, except beside narrow peaks and in dips. Those at the Fermi level are averaged over about 0.1 eV, so beside a steep edge they take in its tail."], "caution": "Some of these results are doubtful; see the notes after them.", "structure": {"origin_choice": 2, "cell": {"a": 4.697, "b": 5.753, "c": 4.923}, "sites": [["Pd", "2a", 0.25, 0.25, 0.1707], ["Ag", "2b", 0.25, 0.75, 0.1653], ["Ag", "4e", 0.25, 0.5003, 0.6702]], "relaxed_in": "r²SCAN", "starting_structure": "a calculated one from the Open Quantum Materials Database"}, "values": {"filled_shells": {"Pd 4d": {"electrons_per_atom": 9.6, "centre_eV": -2.09, "lower_mark_eV": -4.6, "upper_mark_eV": -1.3}, "Ag 4d": {"electrons_per_atom": 9.9, "centre_eV": -4.55, "lower_mark_eV": -5.8, "upper_mark_eV": -2.9}}, "states_at_the_fermi_level_per_eV_per_atom": 0.25, "mean_states_per_eV_per_atom_in_ranges_from_the_fermi_level": {"−1.5 to 0 eV": 0.67, "−0.3 to 0 eV": 0.26, "0 to 0.3 eV": 0.25, "0 to 1.5 eV": 0.26}, "shares_at_the_fermi_level_percent": {"Pd 4d": 21, "Ag 4d": 12, "the rest": 67}, "states_at_the_fermi_level_per_eV_per_atom_of_its_element": {"Pd 4d": 0.21, "Ag 4d": 0.041}}, "ground_state": {"method": "r²SCAN", "program": "our DFT code", "energy_above_hull_meV_per_atom": 10, "magnetic_order": "none"}, "notes_on_the_results": {"notes": ["Within 1.5 eV of the Fermi level the density of states, per eV and atom and averaged over about 0.1 eV, is highest (3.03) at −1.45 eV. It stays above half of that from −1.98 to −1.27 eV, which reaches beyond those 1.5 eV. Within 1.5 eV of the Fermi level it is lowest (0.21) at −1.00 eV.", "The rest of the states lies in shells that aren't named, such as most elements' outer s, or in no orbital, as between the atoms. At the Fermi level it is so large that the named shells are a poor description. Most metals' empty p shells aren't projected on, so their neighbours' counts and shares take in part of that weight.", "The remaining notes are on the crystal's structure and ground state.", "The crystal lies 10 meV per atom above another structure of this formula, one built by analogy with a form of PdCu₃, in space group P4/mmm."]}, "run_times": {"this_property": ["Our DFT code, r²SCAN single point with density of states (8 atoms, 336 k-points, 2,184-point k-mesh for the density of states): 35 s on 16 vCPUs (Intel Xeon)."]}}